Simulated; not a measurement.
{"formula": "Co3Rh2", "space_group": "C2/m", "property": "magnetocrystalline anisotropy and orbital moments", "method": {"name": "r²SCAN with spin–orbit coupling, in the projected form, by second variation, summed by tetrahedra, without the spins' canting", "program": "dft", "known_error": "On 20 ferromagnetic metals in our tests, given their measured structures and orders, it had the measured easy direction for 16 and the anisotropy constant within a factor of two for 10, but another order can reverse its sign. r²SCAN has no unique form for spins that can tilt. On 60 random magnets with small cells, in the DFT code but with smearing, older PAW data and coarser k-meshes, the spin–orbit part in its multicollinear form, which we trust less, differed from the projected form's by a median of 21%, and had the other sign for 6."}, "notes": ["The anisotropy field is 2K/M, the magnetic hardness is √(K/μ₀M²), and the bound on the energy product is for a coercivity as large as that field.", "The anisotropy is for 0 K, and includes the dipolar energy. We haven't tested the orbital moments against measurements.", "An element's sites are numbered as they come in the structure.", "The remaining notes are on the crystal's structure and ground state.", "r²SCAN puts the magnetic metals Cr, Fe and Co too low in energy beside many of their compounds, so one that has been made can seem unstable, most of all where that element is among its competing phases.", "r²SCAN can give a metal moments that are too large, or that the real one lacks, and can choose the wrong order."], "caution": "The crystal's structure or ground state is in some doubt; see the notes after the results.", "values": {"anisotropy_constant_MJ_per_m3": 0.79, "anisotropy_energy_meV_per_magnetic_atom": 0.1, "easy_axis": "[1 0 0.11]", "hard_axis": "b", "direction_is_clear_of_the_k_point_error": true, "anisotropy_field_T": 1.3, "magnetic_hardness_parameter": 0.67, "bound_on_the_energy_product_kJ_per_m3": 440, "spin_magnetisation_T": 1.49, "orbital_moments_μB": {"spins along [1 0 0.11]": {"Co1": 0.09, "Co2": 0.085, "Rh": 0.06}, "spins along [0.46 0 1]": {"Co1": 0.079, "Co2": 0.087, "Rh": 0.065}}}, "structure": {"cell": {"a": 8.178, "b": 3.65, "c": 5.785, "beta": 134.14}, "sites": [["Co", "2a", 0, 0, 0], ["Co", "4i", 0.2015, 0, 0.5988], ["Rh", "4i", 0.4071, 0, 0.203]], "relaxed_in": "r²SCAN", "starting_structure": "a calculated one from the Alexandria database"}, "ground_state": {"method": "r²SCAN", "program": "dft", "energy_above_hull_meV_per_atom": 49, "magnetic_order": "ferromagnetic"}, "notes_on_the_results": {"notes": ["Spin–orbit coupling is added to the collinear state by second variation. In r²SCAN the spin moments within atomic spheres are Co1 2.16, Co2 2.15, Rh 0.92 μB. The magnetic atoms are taken to be those of Co1 and Co2.", "The easiest direction is [1 0 0.11]. Spins along [0.46 0 1] cost 0.102 meV per magnetic atom more, and along b, the hardest, 0.108. The barrier between the first two is K = 0.79 MJ/m³, to within about 0.04 from the k-points and how they are summed.", "In meV per magnetic atom, the energy along [0.46 0 1] less that along [1 0 0.11] is made of +0.102 from spin–orbit coupling in second variation with smearing, +0.004 from removing the smearing and −0.005 from the dipolar fields between the atoms (without a sample's shape). Half the change in each element's spin–orbit energy is Co +0.028, Rh +0.068. That splits what two elements cause together equally between them, and would add up to the first part if second order were exact.", "Orbital moments are means over a site's atoms, projected on orthogonalised (Löwdin) atomic orbitals, in second variation, and positive where parallel to the atom's spin.", "The dipolar part is summed over the spin density of the run without spin–orbit coupling. It leaves out each atom's field on itself, taking an atom to be all the points that lie nearest to it.", "In its projected form, r²SCAN sees the spin density only along the direction that is being tested, so a tilt of the spins away from that direction has no exchange field. Symmetry lets the spins cant when they lie along some of these directions. The projected form leaves out the energy of that canting, which can exceed the whole anisotropy, and reverse its sign.", "The finest k-mesh has 18,900 points. The directions' energies are summed on it by tetrahedra, which have no smearing but converge more slowly with the k-mesh. The density, the spin and orbital moments and the elements' shares have a Gaussian smearing of 0.1 eV. The PAW data and the cutoff, of 561 eV, are the defaults of the DFT code.", "The remaining notes are on the crystal's structure and ground state.", "The ground state leaves out spin–orbit coupling, which is strong on Rh, and can change or remove the moments, and with them the order and any gap."]}, "run_times": {"this_property": ["r²SCAN single point (5 atoms, 700 k-points, spin-polarised): 32 s on 4 vCPUs (Intel Xeon).", "NumPy and SciPy, dipolar sum over the spin density: 2 s on 4 vCPUs (Intel Xeon).", "r²SCAN single point with force-theorem magnetic anisotropy, continued from the converged state, 2 runs (5 atoms, 700 k-points, spin-polarised): 5.4 min (5,600-point k-mesh for the non-self-consistent bands) and 13 min (18,900-point k-mesh for the non-self-consistent bands) on 4 vCPUs (Intel Xeon).", "Together these used 77 vCPU-minutes."]}}